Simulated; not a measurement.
{"subject": "Diffusion of one Bi adatom on bare InAs(110)", "series": ["Adatoms on bare InAs(110), in which the adatom changes", "Bi adatoms on bare faces of compounds and semiconductors, in which the substrate changes"], "substrate": "The cell has In₃₀As₃₀ and one adatom, in 12.90 × 12.16 Å at 90°, and is 24.6 Å high. The slab was cut from the bulk crystal, with 5 atomic layers and a bare, relaxed back. The lowest 2 are held. Its lattice constants are r²SCAN+rVV10's. The clean slab was relaxed in each semilocal method, also from one random shake, which found nothing lower by over 0.02 eV.", "method": {"r²SCAN+rVV10": "Plane-wave PAW in the DFT code, with a cutoff of 450 eV (the middle of a smooth one), 2 × 2 k-points shifted off Γ, Gaussian smearing of 0.01 eV extrapolated to zero, and a dipole correction. Spin is collinear, with a free moment. Each site and saddle is converged to 0.03 eV/Å on DFT's own forces, and each saddle's DFT curvature along its path is negative or nearly zero, unless a doubt says otherwise. Forces had an SCF tolerance of 1e-6 eV an atom, which is looser than the default. Each energy had the default, and the program's search for lower electronic states.", "rev-vdW-DF2": "Converged in the same way in the same cell, with a cutoff of 420 eV. Its points began at r²SCAN+rVV10's, and it had no search of its own for other sites or paths.", "PBEsol": "Converged in the same way in the same cell, with a cutoff of 420 eV. Its points began at r²SCAN+rVV10's, and it had no search of its own for other sites or paths.", "HSE06+D3(BJ)": "Single points on r²SCAN+rVV10's structures, at 420 eV, with the search for lower electronic states. D3 has its published weights, under which its coefficients can jump along a path, so the barriers are HSE06's without it. Only each route's highest saddle was repeated.", "search": "The learned potential PET-MAD-S v1.6.0 and then PET-OMat-S v1.0.0, corrected to this case's 73 r²SCAN+rVV10 points, proposed the structures. From 16 unlike places it found 2 sites and traced 3 paths between sites. Exchange with the surface's atoms isn't covered. Every energy here is DFT's, but which sites a saddle joins, and the stability of each point in other directions, rest on that corrected potential. One more round let routes stop at minima beneath the surface that lie above the lowest site, and gave no clearly lower route on the corrected potential.", "left_out": "The energies have no zero-point or thermal part, and no spin–orbit coupling. The cell is neutral, and the surface has no defects but those named."}, "known_errors": ["Against 87 measured barriers on flat faces, mostly of metals, r²SCAN+rVV10's median error is 26% (0.08 eV), more often too high than too low, which misses our mark of 20%. Between cases that share an adatom or a substrate and differ by over 0.1 eV, it has the right order in 169 of 186 pairs, with a mean error of 47% of the mean difference. The measurements have errors too, and those of different laboratories sometimes differ severalfold. Only 9 of them aren't on metals (Ge(001), Si(001), TiO2(110), graphene), and there the median error is 31% (0.09 eV), or 26% in PBEsol.", "Against 26 measured adsorption energies of metal atoms, nearly all on metals, r²SCAN+rVV10's median error is 26% (0.53 eV; always guessing the measured median gives 15%), and it binds too strongly in 21. That misses our mark of 10%.", "A harder search from other starts, begun on another potential, was made for 19 random cases of this sort (4 slower ones, on the less symmetric faces above all, had not ended, and may do worse). It changed 1 of 18 barriers by over 0.03 eV (+0.12 eV), and 3 more had a value in only one of the searches. Rearranged structures are only met by chance, and it met one over 0.1 eV below the usual search's lowest in 4 of those cases. In one its lowest site was 0.1 eV (3%) lower.", "Thicker or wider slabs of this sort weren't tried with an adatom."], "meanings": "An adsorption energy is from the clean slab and the free atom, and is negative where the atom binds. A barrier for hopping is the highest saddle on the lowest route that was found from the adatom's lowest site to a copy of it, less that site's energy. A structure counts as rearranged, and not as a site, if an atom of the slab has left its place, or if the adatom lies over 2 Å below where it would touch the slab from above (by covalent radii).", "energies_eV": {"barrier for hopping, in any other direction": {"r²SCAN+rVV10": 1.096, "rev-vdW-DF2": 1.07, "PBEsol": 0.973, "HSE06": 1.031}, "adsorption energy": {"r²SCAN+rVV10": -1.729, "rev-vdW-DF2": -2.0, "PBEsol": -2.04, "HSE06+D3(BJ)": -1.943}}, "not_found": ["r²SCAN+rVV10 has no barrier for hopping in the easiest direction, as it didn't converge on a saddle at the top of the path."], "agreement_between_methods": ["The adsorption energy spans 0.311 eV among these 4 methods, or 16% of their mean size.", "They agree on the sign of each energy that more than one of them gives."], "rates_per_second": {"about": "At 25, 100, 250 and 400 °C, for crossing one copy of that saddle from the site that its barrier counts from, by transition-state theory with no tunnelling or recrossing. Every method takes r²SCAN+rVV10's prefactors, which treat the adatom alone, on a held slab, as a quantum harmonic oscillator. The prefactors haven't been checked against measurements, and an error of 0.1 eV in a barrier changes a rate 49-fold at 25 °C and 5.6-fold at 400 °C.", "hopping, in any other direction": {"prefactor": "2.2e12, 2.2e12, 2.2e12, 2.2e12 (from vibrations of 1.7, 1.8 and 2.2 THz at the site, and 1.1 and 2.8 THz across the saddle)", "r²SCAN+rVV10": "6.6e-7, 3.5e-3, 6.1e1, 1.4e4", "rev-vdW-DF2": "1.8e-6, 7.8e-3, 1.1e2, 2.1e4", "PBEsol": "7.9e-5, 1.6e-1, 9.3e2, 1.1e5", "HSE06": "8.2e-6, 2.6e-2, 2.6e2, 4.2e4", "fastest_over_slowest": "1.2e2, 46, 15, 8.3"}}, "routes_in_r²SCAN+rVV10": {"barrier for hopping, in any other direction": "The route runs across the [1-10] chains. On the corrected potential the route has 1 move, of 6.1 Å, and advances by (0.0, 6.1) Å."}, "sites_and_saddles_in_r²SCAN+rVV10": {"lowest site": {"nearest_neighbours_A": "1 As at 2.83, 2 In at 3.15", "height_over_the_clean_slab's_outermost_atom_A": 1.02, "most_displaced_atom_of_the_slab": "In, by 0.43 Å", "adatom's_Bader_charge_e": 0.06, "adatom's_Hirshfeld_moment_muB": 0.63, "cell's_moment_muB": 1.0, "highest_filled_and_lowest_empty_level_at_the_sampled_k_points_from_the_vacuum_eV": {"r²SCAN+rVV10": [-5.01, -4.13], "HSE06+D3(BJ)": [-5.11, -3.97]}, "atoms_around_the_adatom_A": "Bi 0.00 0.00 0.00; As 0.00 -2.55 -1.22; In 2.06 1.88 -1.45; In -2.06 1.88 -1.45; As 0.00 3.48 -0.97; In 0.00 -1.25 -3.58; As 2.16 0.25 -3.51; As -2.16 0.25 -3.51"}, "saddle of the hop in another direction": {"energy_over_the_lowest_site_eV": 1.096, "nearest_neighbours_A": "1 As at 2.71, 1 In at 3.15", "height_over_the_clean_slab's_outermost_atom_A": 1.67, "most_displaced_atom_of_the_slab": "As, by 0.54 Å", "adatom's_Bader_charge_e": 0.01, "adatom's_Hirshfeld_moment_muB": 0.75, "cell's_moment_muB": 1.0, "highest_filled_and_lowest_empty_level_at_the_sampled_k_points_from_the_vacuum_eV": {"r²SCAN+rVV10": [-4.5, -3.86], "HSE06+D3(BJ)": [-4.57, -3.71]}, "adatom's_rough_share_of_the_motion_along_the_path": 0.72, "atoms_around_the_adatom_A": "Bi 0.00 0.00 0.00; As 1.37 -0.88 -2.17; In -0.95 -2.12 -2.13; As -3.02 -0.62 -1.68; In 1.38 0.73 -4.21; In -0.77 3.93 -2.24"}, "other site 1": {"energy_over_the_lowest_site_eV": 0.784, "nearest_neighbours_A": "1 As at 2.77, 1 In at 2.81", "height_over_the_clean_slab's_outermost_atom_A": 0.45, "most_displaced_atom_of_the_slab": "In, by 0.79 Å", "adatom's_Bader_charge_e": 0.17, "adatom's_Hirshfeld_moment_muB": 0.67, "cell's_moment_muB": 1.0, "highest_filled_and_lowest_empty_level_at_the_sampled_k_points_from_the_vacuum_eV": {"r²SCAN+rVV10": [-4.68, -3.75]}, "atoms_around_the_adatom_A": "Bi 0.00 0.00 0.00; As 0.00 0.21 -2.77; In 0.00 2.77 -0.52; As -2.19 -2.57 -0.47; As 2.19 -2.57 -0.47; In -2.18 -1.29 -2.82; In 2.18 -1.29 -2.82; In 0.00 -3.80 -1.18"}}, "clean_surface": {"band_edges_on_a_Γ_centred_2x2_mesh_from_the_vacuum_eV": {"r²SCAN+rVV10": [-5.1, -4.14], "HSE06+D3(BJ)": [-5.23, -3.97]}, "the_same_at_the_k_points_of_the_adatom's_runs,_which_can_miss_the_edges": {"r²SCAN+rVV10": [-5.4, -3.71], "HSE06+D3(BJ)": [-5.54, -3.54]}}, "free_atom": {"moment_muB": {"r²SCAN+rVV10": 3.0, "rev-vdW-DF2": 3.0, "PBEsol": 3.0, "HSE06+D3(BJ)": 3.0}}, "run_times": ["r²SCAN+rVV10 relaxation of a clean slab (60 atoms): 108 s on 16 vCPUs (AMD EPYC).", "search for sites and paths on the learned potential PET-MAD-S v1.6.0 (61 atoms): 184 s on 8 vCPUs (AMD EPYC).", "r²SCAN+rVV10 single points that steer the search in the DFT code, 20 runs (61 atoms): 13 to 30 s each on one H100.", "search for sites and paths on the learned potential PET-OMat-S v1.0.0, corrected to the DFT points so far, 6 runs (61 atoms): 163 to 616 s each on 8 vCPUs (AMD EPYC, Intel Xeon).", "r²SCAN+rVV10 points that settle a minimum, and its search for lower states, in the DFT code, 2 runs (61 atoms): 43 to 46 s each on one H100.", "r²SCAN+rVV10 points that settle a saddle, and its search for lower states, in the DFT code, 6 runs (61 atoms): 29 to 64 s each on one H100.", "r²SCAN+rVV10 single point of a clean slab, with the search for lower states, in the DFT code (60 atoms): 151 s on 16 vCPUs (AMD EPYC).", "r²SCAN+rVV10 states of a free atom in the DFT code (1 atoms): 44 s on 8 vCPUs (AMD EPYC).", "r²SCAN+rVV10 single point of a clean slab, for its band edges, in the DFT code (60 atoms): 16 s on one H200.", "r²SCAN+rVV10 single points for the adatom's vibrations in the DFT code, 2 runs (61 atoms): 25 to 27 s each on one H100.", "rev-vdW-DF2 relaxation of a clean slab, 2 runs (60 atoms): 60 to 90 s each on 16 vCPUs (AMD EPYC).", "rev-vdW-DF2 single point of a clean slab, with the search for lower states, in the DFT code (60 atoms): 99 s on 16 vCPUs (AMD EPYC).", "rev-vdW-DF2 states of a free atom in the DFT code (1 atoms): 22 s on 8 vCPUs (AMD EPYC).", "rev-vdW-DF2 points that settle a minimum, and its search for lower states, in the DFT code (61 atoms): 23 s on one H100.", "rev-vdW-DF2 points that settle a saddle, and its search for lower states, in the DFT code (61 atoms): 52 s on one H100.", "PBEsol relaxation of a clean slab, 2 runs (60 atoms): 11 to 75 s each on 16 vCPUs (AMD EPYC).", "PBEsol single point of a clean slab, with the search for lower states, in the DFT code (60 atoms): 97 s on 16 vCPUs (AMD EPYC).", "PBEsol states of a free atom in the DFT code (1 atoms): 13 s on 8 vCPUs (AMD EPYC).", "PBEsol points that settle a minimum, and its search for lower states, in the DFT code (61 atoms): 24 s on one H100.", "PBEsol points that settle a saddle, and its search for lower states, in the DFT code (61 atoms): 57 s on one H100.", "HSE06+D3(BJ) single point of a clean slab, with the search for lower states, in the DFT code (60 atoms): 39 s on one H200.", "HSE06+D3(BJ) states of a free atom in the DFT code (1 atoms): 27 s on 8 vCPUs (AMD EPYC).", "HSE06+D3(BJ) single point of a clean slab, for its band edges, in the DFT code (60 atoms): 11 s on one H200.", "HSE06+D3(BJ) single points, with the search for lower states, in the DFT code (61 atoms): 61 s on one H100."]}